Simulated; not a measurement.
{"formula": "Cd2ZnTe2Se", "space_group": "Cmc2_1", "property": "point defect", "of": {"defect": "Te on Se's site"}, "method": {"name": "DD-RSH-CAM supercell at one k-point, with the atoms held where r²SCAN+rVV10 left them after a search in PBEsol, and corrected for its size", "program": "VASP 6.6.1, with our DFT code for the band gap and the permittivities, and pydefect 0.10.1 for the correction", "known_error": "This sort of defect wasn't checked systematically, but donors' levels deeper than 0.1 eV were 0.4 eV from measured ones on average, and anion vacancies' 0.2 eV."}, "notes": ["Charges from +2 to −2 were calculated, in a supercell of 48 atoms whose images lie 10.4 Å apart. There, at one mean-value k-point, away from Γ, VASP relaxed 13 defect structures with PBEsol, and then, with r²SCAN+rVV10, the best at each charge that the defect held. A relaxation stops, often at its first step in the second functional, once it is predicted to gain under 4 meV more in the first or 8 meV in the second, and that gain is counted. One that runs out of steps may have up to 50 meV left. The size correction (after Kumagai and Oba) uses a static permittivity of 10.0 to 10.5 by axis.", "An electron that might trap itself beside it wasn't sought. Only the nearest neighbours are listed, so longer bonds may be left out.", "The remaining notes are on the crystal's structure and ground state.", "The gap in r²SCAN+rVV10 is typically 20 to 30% too narrow, by our tests.", "With spin–orbit coupling a gap in r²SCAN+rVV10 is usually too narrow, so it needn't be nearer the real one than the gap without."], "caution": "Some of these results are doubtful; see the notes after them.", "structure": {"cell": {"a": 13.283, "b": 7.594, "c": 7.158}, "sites": [["Cd", "8b", 0.1564, 0.1779, 0], ["Zn", "4a", 0, 0.3558, 0.4768], ["Te", "8b", 0.1562, 0.1794, 0.6063], ["Se", "4a", 0, 0.3562, 0.1321]], "relaxed_in": "r²SCAN+rVV10", "starting_structure": "a calculated one from the Alexandria database"}, "values": {"host_band_gap_eV": 2.2, "stable_charges": [0], "transition_levels": []}, "ground_state": {"method": "r²SCAN+rVV10", "program": "our DFT code", "energy_above_hull_meV_per_atom": 30, "magnetic_order": "none"}, "notes_on_the_results": {"notes": ["VASP then ran DD-RSH-CAM on one of the defect's structures and on the perfect cell, with the atoms held. Those are the states that were stable in r²SCAN or might become so, and the hybrid hasn't tested any other charge. The valence-band top is the perfect cell's highest level, moved by r²SCAN's step from its k-point to the true top, and the gap of 2.2 eV is DD-RSH-CAM's by our DFT code. These values leave out spin–orbit coupling, which narrows the ground state's gap by 0.20 eV. DD-RSH-CAM's share of exact exchange falls from 100% at short range to 14% at long range, which is the inverse of the crystal's electronic permittivity, and is half way between at 0.4 Å.", "The defect is neutral at every Fermi level, with no level found in the gap. No positive state was found to be stable in the gap. No negative state was found to be stable in the gap.", "Counting from the valence-band top, the study from r²SCAN+rVV10's energies, in HSE06's gap of 1.7 eV, has no level in the gap.", "At a charge of 0, it has 2 Zn at 2.60 Å and 2 Cd at 2.78 Å, where Se had 2 Zn at 2.46 Å and 2 Cd at 2.65 Å.", "At a charge of 0, DD-RSH-CAM leaves a force of 0.7 eV/Å, net of any in the perfect cell, on an atom, so that state might gain up to some tenths of an eV by relaxing."]}, "run_times": {"this_property": ["Our DFT code, r²SCAN DFPT permittivity and Born charges with their ground state (12 atoms, 72 k-points, 6×6×6 k-mesh for the density and further k-points of its own for the field's response): 8.9 min on 4 vCPUs (Intel Xeon 6975P-C).", "Our DFT code, RPA@r²SCAN dielectric matrix at one q-point with its ground state (12 atoms, 2 k-points, 1,506 empty bands, 150 eV screening cutoff): 56 s on 16 vCPUs (AMD EPYC).", "Our DFT code, DD-RSH-CAM single point (12 atoms, 48 k-points): 4.2 min on 16 vCPUs (AMD EPYC).", "Our DFT code, r²SCAN single point, 2 runs (12 atoms): 11 s (36 k-points) and 20 s (120 k-points) on 4 vCPUs (AMD EPYC 9R45).", "Our DFT code, r²SCAN single point with band energies, 3 runs (12 atoms): from 31 s (64 k-points, bands at 4 k-points) to 43 s (36 k-points, bands at 51 k-points) on 4 vCPUs (Intel Xeon), summing to 1.9 min.", "Our DFT code, HSE06 single point (12 atoms, 48 k-points): 3.2 min on 16 vCPUs (AMD EPYC).", "Our DFT code, r²SCAN DFPT Γ-point phonons, permittivity and Born charges with their ground state (12 atoms, 72 k-points, 6×6×6 k-mesh for the density and further k-points of its own for the field's response): 3.8 min on 16 vCPUs (Intel Xeon).", "pydefect, finite-size charge corrections, 11 runs: 2 s each on 4 vCPUs (Intel Xeon), summing to 22 s.", "Its runs, timed or not, include those on the perfect crystal, and the semilocal search for the defect's structures."]}}